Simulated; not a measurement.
{"formula": "Ba3SrSb2O9", "space_group": "P-3m1", "property": "relaxed structure and formation energy", "method": {"name": "r²SCAN", "program": "dft", "known_error": "On oxides and halides in our tests, it missed measured formation enthalpies by 0.07 eV per atom and volumes by 1% on average. Its competing phases and elements may have used any of our builds. Put on one zero, their energies agreed within 0.13 meV per atom in nine of ten, but about one magnetic run in fifty ended in another state."}, "notes": ["A learned potential took the relaxation's first steps, and DFT finished it. No distortion of lower symmetry was looked for, except any that an order of spins or orbitals brings, so the crystal may be unstable against one.", "The values with spin–orbit coupling rest on a further run, with no atom moved. All the others leave it out.", "The hull is built from a list of measured and predicted phases of these elements, in the same method. Most of those were relaxed by a learned potential and then loosely by DFT, which in a few left the potential's cell as it was.", "A label such as Ba1 counts that element's sites, in the structure's order.", "The formation energy is relative to bcc Ba, fcc Sr (ferromagnetic in r²SCAN, unlike the real metal; the moments lower that metal by about 8 meV per Sr atom), rhombohedral Sb and O₂ molecules.", "The gap in r²SCAN is typically 20 to 30% too narrow, by our tests."], "structure": {"cell": {"a": 5.961, "c": 7.471}, "sites": [["Ba", "1a", 0, 0, 0], ["Ba", "2d", "1/3", "2/3", 0.3303], ["Sr", "1b", 0, 0, 0.5], ["Sb", "2d", "1/3", "2/3", 0.8395], ["O", "3e", 0.5, 0, 0], ["O", "6i", 0.1775, 0.8225, 0.6974]], "relaxed_in": "r²SCAN", "before_relaxation": {"source": "a calculated one from the Alexandria database", "space_group": "P-3m1", "cell": {"a": 6.039, "c": 7.562}, "sites": [["Ba", "1a", 0, 0, 0], ["Ba", "2d", "1/3", "2/3", 0.3265], ["Sr", "1b", 0, 0, 0.5], ["Sb", "2d", "1/3", "2/3", 0.8376], ["O", "3e", 0.5, 0, 0], ["O", "6i", 0.177, 0.823, 0.6965]]}}, "values": {"formation_energy_eV_per_atom": -2.516, "energy_above_hull_meV_per_atom": 24, "cohesive_energy_eV_per_atom": 5.09, "band_gap_eV": 1.83, "gap_is_direct": false, "least_direct_gap_eV": 1.98, "density_g_per_cm3": 6.41, "volume_Å3_per_atom": 15.32, "magnetic_order": "none", "formation_energy_with_spin_orbit_eV_per_atom": -2.511, "band_gap_with_spin_orbit_eV": 1.82, "least_direct_gap_with_spin_orbit_eV": 1.96, "dimensions_of_bonding": 3, "is_polar": false, "nearest_neighbours_Å": {"Sb–O": 1.93, "Sr–O": 2.35, "Ba–O": 2.91}, "neighbours": {"Ba1": "12 O (6 at 2.91 and 6 at 2.98 Å) [BaO₁₂ cuboctahedron]", "Ba2": "12 O (6 at 2.99, 3 at 3.01 and 3 at 3.18 Å) [BaO₁₂ cuboctahedron]", "Sr": "6 O at 2.35 Å [SrO₆ octahedron, angles 85 to 95°]", "Sb": "6 O (3 at 1.93 and 3 at 2.10 Å) [SbO₆ octahedron]", "O1": "2 Sb at 2.10 Å (180° apart) and 4 Ba (2 at 2.98 and 2 at 3.01 Å)", "O2": "1 Sb at 1.93 Å, 1 Sr at 2.35 Å and 4 Ba (1 at 2.91, 2 at 2.99 and 1 at 3.18 Å)"}, "shortest_distances_of_other_pairs_Å": {"Ba–Sb": 3.64, "Ba–Sr": 3.67}, "lowest_mixture_of_other_formulas": [{"formula": "Ba4Sb2O9", "space_group": "P6_3/m", "share_of_atoms": 0.75, "formation_energy_eV_per_atom": -2.485, "structure_is_by_analogy": true}, {"formula": "Sr6Sb2O11", "space_group": "P1", "share_of_atoms": 0.158, "formation_energy_eV_per_atom": -2.655, "structure_is_by_analogy": true}, {"formula": "Sr2Sb2O7", "space_group": "Imma", "share_of_atoms": 0.092, "formation_energy_eV_per_atom": -2.335, "structure_is_from": "the Materials Project"}], "energy_above_that_mixture_meV_per_atom": -18}, "measured": ["Measured on Ba3SrSb2O9 (P-1): volume 16.27 Å³/atom (298 K, diffraction)."], "notes_on_the_results": {"notes": ["Through its 12 O, Ba1 shares faces with 6 Ba, 2 Sr and 6 Sb, and corners with 12 Ba. Through its 12 O, Ba2 shares faces with 6 Ba, 3 Sr and 5 Sb, and corners with 12 Ba. Through its 6 O, Sr shares faces with 8 Ba, and corners with 6 Sb. Through its 6 O, Sb shares faces with 8 Ba, and corners with 3 Sr and 3 Sb (Sb–O–Sb 180°).", "The crystal lies 24 meV per atom above another structure of this formula, a measured one (COD 2104083) in space group P-1. That structure has a formation energy of −2.540 eV per atom and 16.4 Å³ per atom, and is listed with 30 atoms in its primitive cell. On its own mesh of k-points, that structure's gap is 4.2 eV in r²SCAN.", "No moments survive from a start with parallel spins.", "The band gap is indirect, from A to Γ. The least direct gap lies at Γ."]}, "run_times": {"relaxation_and_ground_state": ["The learned potential PET-MAD, first guess at the structure, which DFT may not use (15 atoms): 12 s on 4 vCPUs (AMD EPYC).", "r²SCAN single point, 3 runs (15 atoms): from 8 s (36 k-points) to 18 s (240 k-points) on 4 vCPUs (AMD EPYC), summing to 35 s.", "r²SCAN relaxation (15 atoms, 48 k-points, 5 steps): 15 s on 4 vCPUs (AMD EPYC).", "r²SCAN single point with band energies, 2 runs (15 atoms, 48 k-points): 10 s (bands at 7 k-points) and 17 s (bands at 39 k-points) on 4 vCPUs (AMD EPYC).", "r²SCAN+SOC single point with band energies (15 atoms, 36 k-points, bands at 8 k-points): 9 s on 16 vCPUs (AMD EPYC).", "Together these used 8.3 vCPU-minutes."]}}